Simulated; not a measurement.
{"material": "amorphous SiO₂/largely crystalline HfO₂ with an oxide layer of 75% C and 25% Ag", "family": "dipole layers between amorphous silica and largely crystalline hafnia", "design": {"dopant": "C", "codopant": "Ag", "share": 25}, "added_cations_1e14_per_cm2": {"Ag": 1.81, "C": 5.44}, "method": "Learned potentials made this structure. NEP89 quenched the two films, and PET-MAD relaxed them, and then, with every mass set to 25 u, melted the middle of the stack at 5000 K, held it at 3200 K for 4.5 ps, cooled it to 1400 K in 9 ps and then to 100 K, and relaxed it. r²SCAN at 500 eV (PAW, Γ point, dipole correction) then relaxed it for up to 12 steps, towards 0.12 eV/Å. Atoms tagged 0 stayed where the potentials put them, and those tagged 2 moved as one body. The undoped stacks' and crystalline oxides' values were calculated beforehand in the DFT code, with the same PAW files. A threshold shift is the vacuum step of a blank, which is the same stack with a layer of HfO₂, less this stack's. In trials with C alone, no chain of bonds joined the silica to the hafnia in 12 of 16 cells. The shift of such a cell is that of two separate faces with the oxide between them, and not of a bonded gate stack. About half of the carbon was free CO₂.", "check_against_measurements": "This method missed its check: for six elements, differences between mean shifts were 0.32 V off, where 0.25 was allowed and predicting no change gives 0.44. That supports a large change's direction, and not its size. The other quantities are unchecked. No measured shift was compared for Ag. No measured shift was compared for C.", "limits": "There is no silicon channel, gate metal or fixed charge, and the layer was put at the interface by hand. The potentials have no explicit long-range electrostatics. PET-MAD's energies favour large dipoles more than r²SCAN's do, so it probably exaggerates differences between layers. The slab's free faces can set its gap. The melt's height is fixed by an assumed volume for each oxide, which the added thickness mostly repeats.", "note": "This is one small glass. Its step scatters from glass to glass by 0.6 to 1.2 V, depending on the layer, so only the mean of many is a prediction. A state's shares are as the DFT code divides it among the atoms, and another division would give other shares.", "zero_of_the_shifts": "The blank only adds HfO₂ to HfO₂, which should shift nothing, yet its vacuum step lies 0.26 ± 0.05 V from that of the stack with no layer, for an unknown cause. So the zero of these shifts is unsure by about that much, and those from the blank were mostly more negative than the measured ones.", "threshold_shift_of_all_cells_V": {"mean": -0.97, "standard_error": 0.121, "cells": 117, "mean_from_the_stack_with_no_layer": -0.696}, "r2SCAN": {"vacuum_step_hafnia_less_silica_eV": -0.556, "slab_gap_eV": 3.845, "highest_filled_state_shares": {"Si": 0.0, "O": 0.94, "Hf": 0.06, "C": 0.0, "Ag": 0.0}, "lowest_empty_state_shares": {"Si": 0.04, "O": 0.46, "Hf": 0.05, "C": 0.08, "Ag": 0.37}, "threshold_shift_V": -0.984, "largest_force_left_eV_per_angstrom": 0.753, "dopants": {"Ag": {"effective_coordination_number": 2.0, "oxygen_bond_angstrom": 2.107, "share_of_its_oxygens_on_Si": 0.33, "share_of_its_oxygens_on_Hf": 0.0}, "C": {"effective_coordination_number": 2.46, "oxygen_bond_angstrom": 1.221, "share_of_its_oxygens_on_Si": 0.07, "share_of_its_oxygens_on_Hf": 0.4}}, "Si_O_Si_bridges": 47, "oxygens_on_one_Si": 2, "O_O_bonds": 0}, "structure_from_the_learned_potentials": {"cell_angstrom": [10.5, 10.5, 31.0], "elements": "Si O Si O O O O Si Si Si O Si Si O O O O O Si O O O Si Si O O Si O O Si Si O Si O O O O O Si O O Si O O O O O Si Si O O O O Si Si O O O O O O Si Si O O O O Si O Si O O O Hf Hf O Hf Hf O Hf Hf O O O O O O O O O Hf Hf Hf O O O O O O O Hf Hf Hf Hf O O O O Hf O O O Hf O O Hf O O O O O Hf O O O O O Hf O O O O Hf O Hf Hf Hf Hf O O O O O Hf O O O C O O C O Ag O O C Ag O O C O O C O C", "tags": "111110010000110110011101010101100001001110000101001011000001110010111011222111211211211111222111121211121212111112122212112122121112111112111221111111111111111111111", "positions_angstrom": [[6.298, 6.885, 9.961], [5.5, 3.584, 15.913], [2.138, 4.812, 12.068], [3.388, 1.562, 12.501], [7.248, 0.314, 10.291], [4.228, 0.771, 6.419], [3.615, 0.023, 8.773], [0.214, 5.29, 10.089], [8.544, 1.323, 6.534], [1.654, 8.799, 7.039], [7.317, 7.693, 6.516], [6.32, 3.353, 6.571], [8.22, 5.519, 11.87], [7.26, 3.03, 10.486], [10.498, 6.438, 8.96], [6.806, 6.07, 11.274], [9.248, 5.0, 10.727], [3.289, 8.769, 6.87], [4.272, 9.977, 7.388], [6.47, 8.463, 10.065], [0.704, 0.945, 12.564], [8.806, 6.842, 12.658], [1.027, 1.058, 6.25], [5.909, 3.039, 9.583], [3.034, 5.487, 8.436], [4.804, 2.13, 10.333], [7.544, 6.204, 7.158], [6.0, 7.806, 16.397], [8.376, 9.32, 8.399], [4.83, 1.415, 11.789], [7.497, 2.699, 12.074], [3.107, 3.1, 7.545], [0.102, 6.146, 7.38], [7.594, 2.522, 5.986], [7.888, 10.376, 6.119], [8.66, 1.594, 12.361], [9.104, 5.886, 6.851], [1.35, 9.315, 8.58], [1.907, 1.738, 11.835], [9.779, 0.248, 10.356], [1.081, 5.823, 11.342], [2.081, 4.222, 8.08], [1.308, 1.248, 7.856], [0.946, 4.78, 7.073], [2.177, 1.953, 5.472], [1.54, 3.298, 12.008], [8.712, 1.345, 8.179], [6.456, 9.65, 11.115], [7.343, 9.203, 7.119], [6.665, 4.953, 6.578], [6.063, 2.112, 12.627], [1.139, 9.95, 5.992], [5.084, 10.324, 11.608], [4.028, 5.416, 9.707], [8.544, 0.18, 9.303], [5.803, 9.532, 7.511], [6.145, 2.661, 8.049], [0.892, 7.412, 6.73], [7.179, 6.339, 8.737], [7.86, 4.166, 12.741], [1.091, 4.042, 9.419], [9.783, 0.455, 11.986], [2.012, 0.276, 8.967], [4.918, 3.121, 5.734], [3.456, 4.816, 11.089], [10.025, 1.533, 5.89], [1.929, 1.071, 10.359], [8.483, 8.403, 13.044], [5.322, 4.518, 9.421], [3.613, 2.255, 6.245], [4.676, 6.865, 9.892], [7.138, 9.021, 12.428], [2.034, 9.626, 23.679], [9.04, 7.954, 24.81], [0.301, 5.518, 23.201], [7.076, 5.723, 18.08], [9.017, 2.594, 22.622], [5.574, 1.322, 18.413], [9.049, 4.528, 23.707], [7.209, 4.523, 16.528], [7.743, 0.261, 20.391], [7.291, 6.709, 24.937], [7.314, 6.191, 21.21], [7.348, 1.095, 22.408], [5.538, 1.562, 24.384], [9.113, 4.365, 19.261], [4.034, 9.187, 21.249], [0.183, 6.019, 17.501], [5.33, 7.361, 19.18], [6.907, 6.091, 15.27], [3.781, 0.227, 24.216], [7.282, 0.226, 24.228], [5.537, 7.963, 24.803], [8.607, 7.524, 19.196], [3.827, 3.615, 22.186], [7.072, 2.959, 18.232], [3.5, 10.056, 15.256], [3.792, 9.149, 25.52], [7.148, 8.894, 21.125], [9.041, 1.558, 24.4], [7.054, 8.043, 18.132], [4.061, 5.648, 19.283], [5.368, 7.873, 21.167], [3.801, 5.521, 23.2], [4.034, 6.212, 21.223], [2.039, 1.562, 24.382], [5.279, 4.252, 19.814], [2.029, 7.056, 23.003], [7.198, 4.668, 19.866], [3.843, 1.14, 22.393], [3.928, 0.377, 18.594], [4.348, 4.966, 17.217], [2.113, 2.628, 22.641], [5.551, 4.535, 23.697], [9.128, 0.691, 18.678], [0.28, 0.224, 24.227], [5.531, 7.055, 22.997], [3.79, 6.707, 24.94], [10.299, 8.011, 15.345], [0.286, 9.144, 25.528], [5.827, 1.466, 20.381], [0.248, 0.91, 20.214], [7.28, 9.147, 25.528], [4.229, 2.757, 17.527], [2.05, 4.532, 23.698], [0.291, 6.704, 24.946], [7.262, 3.68, 21.94], [7.306, 5.519, 23.199], [0.352, 3.706, 21.934], [2.172, 5.151, 19.328], [6.716, 10.066, 18.63], [5.539, 9.627, 23.668], [3.247, 0.26, 20.41], [10.44, 6.146, 21.144], [9.146, 2.6, 18.118], [9.022, 7.808, 21.037], [5.517, 2.552, 22.515], [2.037, 7.958, 24.808], [0.783, 1.883, 15.92], [8.904, 2.02, 20.679], [0.224, 1.213, 22.407], [9.043, 7.051, 23.002], [9.034, 9.622, 23.682], [0.489, 4.499, 20.008], [2.52, 5.361, 13.493], [9.621, 9.465, 12.617], [1.873, 3.928, 15.921], [1.135, 6.672, 17.381], [9.503, 9.77, 20.869], [8.871, 3.536, 16.357], [4.645, 3.773, 16.894], [2.05, 1.923, 20.743], [1.139, 6.77, 14.248], [1.542, 9.996, 19.895], [0.466, 2.669, 18.941], [9.118, 8.285, 15.626], [4.777, 5.714, 13.153], [5.453, 0.439, 16.133], [8.66, 8.394, 16.79], [6.081, 7.132, 15.304], [5.415, 7.451, 14.311], [8.223, 8.523, 14.65], [1.332, 2.907, 15.919], [2.102, 7.302, 17.275], [4.467, 10.483, 15.694]]}, "structure_after_r2SCAN": {"cell_angstrom": [10.5, 10.5, 31.0], "elements": "Si O Si O O O O Si Si Si O Si Si O O O O O Si O O O Si Si O O Si O O Si Si O Si O O O O O Si O O Si O O O O O Si Si O O O O Si Si O O O O O O Si Si O O O O Si O Si O O O Hf Hf O Hf Hf O Hf Hf O O O O O O O O O Hf Hf Hf O O O O O O O Hf Hf Hf Hf O O O O Hf O O O Hf O O Hf O O O O O Hf O O O O O Hf O O O O Hf O Hf Hf Hf Hf O O O O O Hf O O O C O O C O Ag O O C Ag O O C O O C O C", "tags": "111110010000110110011101010101100001001110000101001011000001110010111011222111211211211111222111121211121212111112122212112122121112111112111221111111111111111111111", "positions_angstrom": [[6.337, 6.85, 10.003], [6.254, 3.385, 16.128], [2.165, 4.779, 12.071], [3.4, 1.518, 12.505], [7.271, 0.274, 10.327], [4.228, 0.771, 6.419], [3.615, 0.023, 8.773], [0.23, 5.298, 10.109], [8.544, 1.323, 6.534], [1.654, 8.799, 7.039], [7.317, 7.693, 6.516], [6.32, 3.353, 6.571], [8.236, 5.491, 11.918], [7.267, 2.999, 10.484], [10.498, 6.438, 8.96], [6.842, 6.002, 11.277], [9.279, 5.008, 10.76], [3.289, 8.769, 6.87], [4.272, 9.977, 7.388], [6.563, 8.416, 10.169], [0.715, 0.933, 12.575], [8.818, 6.818, 12.712], [1.027, 1.058, 6.25], [5.906, 3.018, 9.595], [3.034, 5.487, 8.436], [4.818, 2.085, 10.338], [7.544, 6.204, 7.158], [6.616, 7.066, 16.566], [8.376, 9.32, 8.399], [4.848, 1.383, 11.802], [7.516, 2.668, 12.072], [3.107, 3.1, 7.545], [0.102, 6.146, 7.38], [7.594, 2.522, 5.986], [7.888, 10.376, 6.119], [8.66, 1.537, 12.357], [9.104, 5.886, 6.851], [1.35, 9.315, 8.58], [1.925, 1.707, 11.836], [9.798, 0.246, 10.34], [1.111, 5.814, 11.366], [2.081, 4.222, 8.08], [1.308, 1.248, 7.856], [0.946, 4.78, 7.073], [2.177, 1.953, 5.472], [1.577, 3.27, 11.945], [8.712, 1.345, 8.179], [6.517, 9.612, 11.204], [7.343, 9.203, 7.119], [6.665, 4.953, 6.578], [6.076, 2.099, 12.63], [1.139, 9.95, 5.992], [5.135, 10.295, 11.657], [4.038, 5.426, 9.722], [8.544, 0.18, 9.303], [5.803, 9.532, 7.511], [6.145, 2.661, 8.049], [0.892, 7.412, 6.73], [7.179, 6.339, 8.737], [7.934, 4.103, 12.748], [1.091, 4.05, 9.416], [9.804, 0.421, 11.98], [2.012, 0.276, 8.967], [4.918, 3.121, 5.734], [3.48, 4.879, 11.126], [10.025, 1.533, 5.89], [1.928, 1.043, 10.363], [8.539, 8.376, 13.125], [5.308, 4.491, 9.439], [3.613, 2.255, 6.245], [4.72, 6.866, 9.854], [7.162, 9.013, 12.564], [2.684, 9.047, 23.928], [9.69, 7.376, 25.059], [0.951, 4.939, 23.45], [7.729, 5.156, 18.377], [9.67, 2.011, 22.879], [6.254, 0.826, 18.694], [9.699, 3.95, 23.956], [8.07, 4.011, 16.824], [8.398, -0.351, 20.661], [7.94, 6.131, 25.186], [7.972, 5.599, 21.417], [8.006, 0.512, 22.658], [6.188, 0.984, 24.633], [9.79, 3.792, 19.486], [4.764, 8.646, 21.478], [1.049, 5.784, 17.551], [5.944, 6.826, 19.386], [8.089, 5.655, 15.627], [4.431, -0.352, 24.466], [7.932, -0.352, 24.477], [6.187, 7.384, 25.052], [9.231, 7.069, 19.357], [4.479, 3.042, 22.434], [7.79, 2.408, 18.459], [4.643, 9.505, 15.17], [4.442, 8.57, 25.769], [7.797, 8.297, 21.401], [9.69, 0.98, 24.649], [7.641, 7.509, 18.336], [4.665, 5.116, 19.477], [6.029, 7.267, 21.403], [4.451, 4.943, 23.449], [4.696, 5.619, 21.442], [2.689, 0.984, 24.631], [5.899, 3.706, 19.945], [2.679, 6.477, 23.252], [7.836, 4.008, 20.113], [4.501, 0.568, 22.648], [4.588, -0.075, 18.84], [4.755, 4.376, 17.424], [2.777, 2.047, 22.91], [6.201, 3.956, 23.946], [9.779, 0.049, 18.99], [0.93, -0.354, 24.476], [6.181, 6.476, 23.246], [4.44, 6.129, 25.189], [10.551, 8.109, 15.302], [0.936, 8.566, 25.777], [6.486, 0.975, 20.663], [0.912, 0.268, 20.507], [7.93, 8.569, 25.777], [5.065, 2.182, 17.568], [2.7, 3.954, 23.947], [0.941, 6.125, 25.195], [7.909, 3.11, 22.186], [7.955, 4.94, 23.448], [1.002, 3.12, 22.214], [2.766, 4.604, 19.57], [7.307, 9.527, 18.934], [6.189, 9.049, 23.917], [3.93, -0.288, 20.655], [11.065, 5.546, 21.382], [9.86, 1.949, 18.398], [9.643, 7.186, 21.245], [6.169, 1.962, 22.765], [2.686, 7.379, 25.057], [1.148, 0.867, 16.512], [9.561, 1.448, 20.927], [0.862, 0.628, 22.668], [9.693, 6.473, 23.251], [9.684, 9.043, 23.931], [1.132, 3.88, 20.29], [2.433, 5.162, 13.588], [9.654, 9.425, 12.591], [2.476, 2.656, 15.886], [2.078, 6.316, 17.684], [10.161, 9.151, 21.163], [9.688, 2.963, 16.667], [5.321, 3.304, 17.058], [2.695, 1.329, 21.029], [1.158, 6.573, 14.442], [2.244, 9.4, 20.155], [1.141, 2.05, 19.243], [9.372, 8.256, 15.68], [4.404, 5.364, 14.358], [6.424, -0.116, 16.377], [8.991, 8.234, 16.882], [6.963, 6.369, 15.536], [6.296, 6.357, 14.479], [8.414, 8.521, 14.764], [1.814, 1.766, 16.203], [3.116, 6.85, 17.786], [5.526, 9.926, 15.774]]}, "run_times": ["melt and quench of 2 cells with the learned potential PET-MAD, 64 runs (165 atoms): 2,186 to 5,695 s each on 4 vCPUs (AMD EPYC, Intel Xeon).", "r²SCAN relaxation, 126 runs (165 atoms): 220 to 1,682 s each on 16 vCPUs (AMD EPYC, Intel Xeon).", "HSE06 single point, 4 runs (165 atoms): 579 to 944 s each on 16 vCPUs (AMD EPYC, Intel Xeon)."]}